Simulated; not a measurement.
{"formula": "HgBeSe2", "space_group": "I-42d", "property": "doping limits", "method": {"name": "r²SCAN supercells of the charged native defects, at one k-point, corrected for their size, and set against HSE06's band edges", "program": "VASP 6.6.1, with our DFT code for the band edges and the permittivity, and pydefect 0.10.1 for the correction", "known_error": "Where two crystals' limits differed by 0.75 eV or more, the one with the lower value had reached the higher measured carrier density in 26 of 26 p-type pairs, mostly against three oxides, and 36 of 47 n-type ones, and in wide gaps the limits can be too hopeful by 0.7 eV or more."}, "notes": ["The limits are from vacancies of Hg, Be and Se; interstitial Hg, Be and Se; the antisites Se on Hg, Se on Be, Hg on Se and Be on Se. Net charges are in brackets, with any spin. With its electrons paired, each is taken at its usual charges, or, if it has none, at growing charges of both signs, up to one that is too great for it, and beyond 4 only as far as its ions' full charges lead. Unpaired electrons are tried where one of those states has a level for them. A listed state needn't be the defect's stable one anywhere in the gap, and at a high charge may include carriers that the host traps beside it. The supercell has 48 atoms, and its images lie 10.6 Å apart. There, at one mean-value k-point, away from Γ, VASP relaxed 47 defect structures with PBEsol, and then, with r²SCAN, each defect's best at each charge that it held. A relaxation stops, often at its first step in the second functional, once it is predicted to gain under 4 meV more in the first or 8 meV in the second, and that gain is counted. One that runs out of steps may have up to 50 meV left. The size correction (after Kumagai and Oba) uses a static permittivity of 14.3 to 17.9 by axis.", "A limit is the Fermi level at which the first of these native defects costs nothing, and says nothing of whether a dopant dissolves or is shallow.", "The remaining notes are on the crystal's structure and ground state.", "The gap in r²SCAN is typically 20 to 30% too narrow, by our tests."], "caution": "Some of these results are doubtful; see the notes after them.", "structure": {"cell": {"a": 5.743, "c": 10.849}, "sites": [["Hg", "4a", 0, 0, 0], ["Be", "4b", 0, 0, 0.5], ["Se", "8d", 0.3128, 0.25, 0.125]], "relaxed_in": "r²SCAN", "starting_structure": "a calculated one from the Alexandria database"}, "values": {"host_band_gap_eV": 1.86, "p_type_limit_above_valence_band_eV": -0.23, "n_type_limit_below_conduction_band_eV": 0.27, "growth_for_these_limits": "the best for each doping"}, "ground_state": {"method": "r²SCAN", "program": "our DFT code", "energy_above_hull_meV_per_atom": 30, "magnetic_order": "none"}, "notes_on_the_results": {"notes": ["Aligned by the mean electrostatic potential, HSE06's valence-band top lies 0.29 eV below r²SCAN's, and its conduction-band bottom 0.18 eV above r²SCAN's, whose gap is 1.38 eV with the supercell's settings. These values leave out spin–orbit coupling, which narrows the ground state's gap by 0.08 eV. The chemical potentials are bounded by the crystal's competing phases, calculated in our DFT code with r²SCAN at 0 K. Any lower form of its own formula is ignored. These energies put the crystal 30 meV per atom above its competing phases of other formulas, which is within the functional's error, so it is taken as level with them, which narrows the chemical potentials' range or fixes them.", "p-type limit: −0.23 eV, counted from the valence-band top into the gap, and so inside the band. Only with the Fermi level there would the Se vacancy (2+) cost nothing. By HSE06's edges that is too near the edge to tell whether p-type doping is hindered. This is with chemical potentials, counted from the elements at 0 K, of −0.52 eV for Hg, −1.88 eV for Be and 0.00 eV for Se, in equilibrium with elemental Se, solid BeSe from the Materials Project and solid HgSe from the Materials Project.", "In that growth, with the Fermi level at the valence-band top, the formation energies, in the order in which the donors would pin it, are 0.46 eV for the Se vacancy (2+), 0.62 eV for Hg on Se (2+), 0.63 eV for interstitial Hg (2+), 0.67 eV for interstitial Be (2+), 0.74 eV for Se on Be (2+), 0.77 eV for Se on Hg (2+), 1.21 eV for Se on Be (3+, spin 1/2), 2.08 eV for Be on Se (4+), 0.90 eV for Se on Hg (+, spin 1/2), 1.22 eV for Se on Be (+, spin 1/2), 2.55 eV for Be on Se (2+), 1.70 eV for the Se vacancy (+, spin 1/2), 2.09 eV for Hg on Se (+, spin 1/2), 2.21 eV for interstitial Hg (+, spin 1/2) and 3.85 eV for Be on Se (+, spin 1/2). Where a defect costs more at a greater charge, by these energies it never takes that charge with the Fermi level in the gap. Around the Se vacancy (2+), its 2 nearest Be (at first 2.25 Å away) move about 0.6 Å outwards, and its 2 nearest Hg (at first 2.67 Å away) move about 0.5 Å outwards.", "n-type limit: 0.27 eV, counted from the conduction-band bottom into the gap. With the Fermi level there, the Be vacancy (2−) costs nothing. By HSE06's edges that is too near the edge to tell whether n-type doping is hindered. This is with chemical potentials, counted from the elements at 0 K, of 0.00 eV for Hg, −1.36 eV for Be and −0.52 eV for Se, in equilibrium with elemental Hg, solid BeSe from the Materials Project and solid HgSe from the Materials Project.", "In that growth, with the Fermi level at the conduction-band bottom, the formation energies, in the order in which the acceptors would pin it, are −0.54 eV for the Be vacancy (2−), −0.48 eV for the Hg vacancy (2−), 1.24 eV for the Se vacancy (2−), 0.94 eV for the Be vacancy (−, spin 1/2), 1.17 eV for the Hg vacancy (−, spin 1/2), 2.69 eV for Hg on Se (2−), 1.58 eV for the Se vacancy (−, spin 1/2), 3.25 eV for interstitial Se (2−), 6.86 eV for Be on Se (4−), 5.42 eV for Be on Se (3−, spin 1/2), 4.34 eV for Be on Se (2−), 2.59 eV for Hg on Se (−, spin 1/2), 3.43 eV for interstitial Se (−, spin 1/2) and 3.88 eV for Be on Se (−, spin 1/2). Where a defect costs more at a greater charge, by these energies it never takes that charge with the Fermi level in the gap. Around the Be vacancy (2−), its 4 nearest Se (at first 2.25 Å away) move by under 0.05 Å on average.", "Se on Hg (4+), Se on Hg (3+), Se on Be (4+), Hg on Se (4+) and Hg on Se (3+) are left out, since each doesn't hold that charge here, and takes electrons from the valence band or from distant atoms. Hg on Se (4−) and Hg on Se (3−) are left out, since each doesn't hold that charge here, and gives electrons to the conduction band or to distant atoms. Whether a defect holds a charge was tested only in PBEsol or r²SCAN, so a state that is left out might be held with the Fermi level between r²SCAN's band edge and HSE06's. The p-type limit lies beyond r²SCAN's own band edge, so such a state could pin the Fermi level sooner. A hole or an electron in a wide orbital that is made of a band's own states is taken to move with that band's edge from r²SCAN to HSE06. The formation energies above include that change, which is 0.29 eV for Se on Be (3+, spin 1/2), 0.29 eV for the Hg vacancy (−, spin 1/2), 0.29 eV for the Be vacancy (−, spin 1/2) and 0.37 eV for Be on Se (4−)."]}, "run_times": {"this_property": ["Our DFT code, r²SCAN single point (8 atoms, 75 k-points): 6 s on 4 vCPUs (AMD EPYC).", "Our DFT code, HSE06 single point with band energies (8 atoms, 75 k-points, bands at 1 k-point): 32 s on 16 vCPUs (AMD EPYC).", "Our DFT code, r²SCAN single point with band energies (8 atoms, 5×5×5 k-mesh, bands at 4 k-points): 8 s on 4 vCPUs (AMD EPYC).", "Our DFT code, r²SCAN DFPT Γ-point phonons, permittivity and Born charges with their ground state (8 atoms, 147 k-points, further k-points of its own for the field's response): 46 s on 16 vCPUs (AMD EPYC).", "pydefect, finite-size charge corrections, 76 runs: 1 to 3 s each on 4 vCPUs, summing to 2.6 min.", "Its runs, timed or not, include those on the perfect crystal, and any on an element, but not those behind its hull of competing phases."]}}